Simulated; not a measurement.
{"fragment": "CH2C", "formula": "C2H2", "covered_by": "I*, 4 in the cell, or 3.9 a nm²", "face": "Ir(111)", "about": "Part of a network of reactions for the thermal atomic layer deposition of Ir on itself. The slab was cut from the crystal at rev-vdW-DF2's lattice (a = 3.859 Å), and is 11.1 Å thick, with its lowest 67% of atoms held. In rev-vdW-DF2's tests of this slab with Cl, CO and an adatom, a finer k-mesh than the energies' moved an energy of adsorption by up to 0.02 eV (1.0%), a wider cell (where the site was the same) by 0.05 eV (2.3%), and more held layers by 0.06 eV (2.9%), where the percentages are of those energies' mean size.", "method": "Plane-wave PAW DFT in our DFT code. rev-vdW-DF2 made the structures and vibrations, from starts that learned potentials proposed, and r²SCAN+rVV10, optB88-vdW and RPBE are single points on those structures. optB88-vdW is close kin to rev-vdW-DF2, so their agreement shows little. RPBE has no dispersion, so it binds large fragments too weakly, to the slab and to each other. A star marks what is adsorbed. Energies are electronic, with no zero-point energy unless they say so. PET-MAD ran with D3 dispersion. The slab is Ir96, with its lowest 64 atoms held, in a cell of 1.03 nm² by 27.5 Å, with a dipole correction. Its k-mesh is 2×2 shifted for structures and 3×3 shifted for energies, which are extrapolated from a Gaussian smearing of 0.2 eV. Each energy had a search for lower electronic states. rev-vdW-DF2's also tested for a magnet, and the other methods have spin only where it found one. In a bond or a structure the slab's atoms are marked (s) and the layer's (l), and z is from the slab's highest atom under the layer alone. Atoms count as bonded within 1.22 times the sum of their covalent radii plus 0.1 Å, and hollows of different stacking aren't told apart. Wavenumbers are with the slab held still, so by the reduced mass the stretch of a bond to one of its atoms is too low, by up to about half where that atom is much the lighter. The layer is held still too, so the stretch of a heavy atom's bond to one of its light atoms can be several times too low. The layer's copies are spectators, and whatever the equation names is added to them. Every structure has that same count, which stay whole on the slab but are arranged anew, and its energy is taken against the layer alone, as its own search arranged it, which needn't be the lowest way. What is added can squeeze the spectators into the rest of a small cell, which can cost more than on a wide face at this coverage. Only a metal atom that is added, bare or in a complex, may bond to spectators, and not if one of its ligands is their like. Any other bond to one counts as another species, and so as another step. Whether such a layer would form, or last at a process's temperature, isn't tested here.", "the_layer_alone_in_rev-vdW-DF2": {"copies_by_their_bonds": {"I to 3 Ir": 4}}, "known_errors": ["Against 9 binding energies of H, O and small molecules on Ru, Rh and Ir, derived from measurements, the mean absolute error was 0.33 eV (29% of the mean size) in rev-vdW-DF2, 0.49 (43%) in r²SCAN+rVV10, 0.33 (29%) in optB88-vdW and 0.29 (25%) in RPBE. In rev-vdW-DF2, all of them were too strong. RPBE's error is mostly that of NH₃ and two alkanes, which it binds too weakly or not at all. In rev-vdW-DF2, 7 differences between them of over 0.2 eV (0.61 on average) were 25% off, and 100% had the right sign. So rev-vdW-DF2 missed our pass mark (0.2 eV and 25%, with differences under 50% off and 85% right in sign). Trends between faces are barely tested. No measured case had a halogen, a precursor or a large ligand, or was on Mo or a compound.", "That check is of clean faces. Among spectators only two values were checked, water's binding among O on Ru and CO's barrier to burning among O on Rh (with 0.44 of a layer, against the measured 0.5), and the mean absolute error was 0.18 eV (20% of the mean size) in rev-vdW-DF2, 0.33 (37%) in r²SCAN+rVV10, 0.18 (21%) in optB88-vdW and 0.27 (30%) in RPBE. These are too few for a pass.", "A lower arrangement may exist. A fragment that is no step's reactant has seldom had such a start.", "Of 161 random states and tops on covered faces, a search twice as long from another seed found one lower by over 0.1 eV for 29 (18%), by 1.12 eV at most, and only a higher one for 25. It found one for 1 of the 2 that had none.", "In 14 random cases with no spin in the narrower cells, VASP's r²SCAN+rVV10 gave the saddles' heights over their two ends within 0.008 eV of this program's on average (1.0% of their mean size), and 0.04 eV at worst."], "search": "The learned potential PET-MAD relaxed 56 starts, and then 32 changes to the lowest. Another learned potential relaxed the lowest again. DFT relaxed 3 of the proposed structures.", "reaction": "2 CH4(g) → CH2C* + 3 H2(g)", "its_energy_eV": {"covered": {"rev-vdW-DF2": 1.76, "r²SCAN+rVV10": 1.85, "optB88-vdW": 1.82, "RPBE": 2.63, "range": "0.87 eV, 43% of their mean size (0.09 eV without RPBE)", "signs": "agree"}, "clean": {"rev-vdW-DF2": 1.35, "r²SCAN+rVV10": 1.41, "optB88-vdW": 1.43, "RPBE": 2.09}}, "rise_from_the_clean_face_eV": {"rev-vdW-DF2": 0.41, "r²SCAN+rVV10": 0.44, "optB88-vdW": 0.39, "RPBE": 0.54, "range": "0.15 eV, 34% of their mean size (0.05 eV without RPBE)", "signs": "agree"}, "in_rev-vdW-DF2": {"bonded": "C to 3 Ir; C to 1 Ir", "bonded_on_the_clean_face": "C to 3 Ir; C to 1 Ir", "bonds_to_the_slab_Å": {"C1–Ir(s)": [1.97, 2.02, 2.08], "C2–Ir(s)": [2.23]}, "own_bonds_Å": {"C1–C2": 1.42, "C2–H3": 1.09, "C2–H4": 1.09}, "bader_charge_e": -0.36, "bader_charges_e": {"C1": -0.38, "C2": -0.08, "H3": 0.05, "H4": 0.05}, "work_function_eV": {"the_layer_alone": 4.31, "with_it": 4.28}, "wavenumbers_cm-1": "224 275 423 474 550 711 894 977 1249 1407 3001 3082", "to_the_nearest_spectators_Å": ["H3–I(l) 3.27", "C1–I(l) 3.54", "C2–I(l) 4.66"], "structure_Å": "C1 0.00 0.00 1.30; C2 -0.91 -0.59 2.21; H3 -1.63 0.05 2.74; H4 -0.63 -1.52 2.72; Ir(s) -1.40 -0.91 0.07; Ir(s) 1.38 -0.88 0.12; Ir(s) 0.02 1.53 0.05; I(l) -2.70 3.09 2.24; I(l) 2.89 -1.79 2.30; I(l) -4.09 -3.99 2.23"}, "run_times": ["a search for a fragment's layers with the learned potential PET-MAD (106 atoms): 1,643 s on 16 vCPUs (AMD EPYC).", "anneals by molecular dynamics, and relaxations with a learned potential, and not DFT (100 atoms): 88 s on one shared H100.", "relaxations with a learned potential, and not DFT, 2 runs (100 to 104 atoms): 1 s each on one shared H100.", "rev-vdW-DF2 relaxation of a slab in our DFT code, 7 runs (100 to 104 atoms): 98 to 331 s each on 16 vCPUs (AMD EPYC, Intel Xeon).", "rev-vdW-DF2 single point on a slab in our DFT code, with a search for lower electronic states, 3 runs (100 to 104 atoms): 185 to 641 s each on 16 vCPUs (AMD EPYC, Intel Xeon).", "a search for a fragment's poses with the learned potential PET-MAD (100 atoms): 146 s on 16 vCPUs (AMD EPYC).", "a search for a fragment's poses among spectators with the learned potential PET-MAD (104 atoms): 446 s on 16 vCPUs (Intel Xeon).", "r²SCAN+rVV10 single point on a slab in our DFT code, with a search for lower electronic states, 2 runs (100 to 104 atoms): 266 to 307 s each on 16 vCPUs (AMD EPYC).", "optB88-vdW single point on a slab in our DFT code, with a search for lower electronic states, 2 runs (100 to 104 atoms): 84 to 177 s each on 16 vCPUs (AMD EPYC, Intel Xeon).", "RPBE single point on a slab in our DFT code, with a search for lower electronic states, 2 runs (100 to 104 atoms): 63 to 77 s each on 16 vCPUs (AMD EPYC).", "rev-vdW-DF2 force constants of an adsorbate by finite differences in our DFT code (104 atoms): 776 s on 16 vCPUs (Intel Xeon)."]}